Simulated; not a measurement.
{"formula": "CsAlGeO4", "space_group": "Imm2", "property": "band gap", "method": {"name": "HSE06, without phonons or spin–orbit coupling, but for the values that name the coupling", "program": "dft", "known_error": "In our tests on crystals other than halides to which it gave 4 to 6 eV, HSE06 missed 14 measured band gaps by 0.4 eV on average, nearly always too narrow, and 28 edges of absorption by as much, either way."}, "notes": ["Coordinates of k are in the reciprocal axes of the conventional cell."], "caution": "The crystal's structure or ground state is in some doubt; see the notes after the results.", "structure": {"cell": {"a": 5.62, "b": 8.86, "c": 9.699}, "sites": [["Cs", "2a", 0, 0, 0], ["Cs", "2b", 0, 0.5, 0.0973], ["Al", "4d", 0, 0.193, 0.3859], ["Ge", "4d", 0, 0.3089, 0.7212], ["O", "2a", 0, 0, 0.4043], ["O", "2b", 0, 0.5, 0.7653], ["O", "4d", 0, 0.2877, 0.5447], ["O", "8e", 0.2472, 0.2687, 0.2959]], "relaxed_in": "r²SCAN", "starting_structure": "a calculated one, made by putting other elements into a structure from the Materials Project or the Crystallography Open Database and relaxing it with the learned potential PET-OMat"}, "values": {"band_gap_eV": 5.65, "gap_type": "indirect, but nearly direct", "valence_top_at": "zone-boundary point k = (0.5, 0.5, 0.5)", "conduction_bottom_at": "Γ", "least_direct_gap_eV": 5.67, "least_direct_gap_at": "Γ", "band_gap_with_spin_orbit_eV": 5.65}, "ground_state": {"method": "r²SCAN", "program": "dft", "energy_above_hull_meV_per_atom": 21, "band_gap_eV": 4.56, "magnetic_order": "none"}, "notes_on_the_results": {"notes": ["Spin–orbit coupling doesn't change the gap in r²SCAN on this structure, and so is taken not to change HSE06's.", "The remaining notes are on the crystal's structure and ground state.", "The crystal lies 21 meV per atom above another structure of this formula, one built by analogy with a form of CsAlSiO₄, in space group Pna2_1."]}, "run_times": {"this_property": ["HSE06 single point with band energies (14 atoms, 32 k-points, bands at 1 k-point): 17 s on 16 vCPUs (AMD EPYC).", "r²SCAN+SOC single point with band energies (14 atoms, 45 k-points, with a search for the band edges over many further k-points): 24 s on 16 vCPUs (AMD EPYC).", "Together these used 11 vCPU-minutes.", "Of these, the runs added for a study of the band edges with spin–orbit coupling (methods run: r²SCAN+SOC) used 6.4 vCPU-minutes.", "A calculation may also rest on runs that weren't added for it."]}}